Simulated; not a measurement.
{"material": "amorphous SiO₂/largely crystalline HfO₂ with an oxide layer of 75% Na and 25% In", "family": "dipole layers between amorphous silica and largely crystalline hafnia", "design": {"dopant": "In", "codopant": "Na", "share": 75}, "added_cations_1e14_per_cm2": {"In": 1.81, "Na": 5.44}, "method": "Learned potentials made this structure. NEP89 quenched the two films, and PET-MAD relaxed them, and then, with every mass set to 25 u, melted the middle of the stack at 5000 K, held it at 3200 K for 4.5 ps, cooled it to 1400 K in 9 ps and then to 100 K, and relaxed it. r²SCAN at 500 eV (PAW, Γ point, dipole correction) then relaxed it for up to 12 steps, towards 0.12 eV/Å. Atoms tagged 0 stayed where the potentials put them, and those tagged 2 moved as one body. The undoped stacks' and crystalline oxides' values were calculated beforehand in the DFT code, with the same PAW files. A threshold shift is the vacuum step of a blank, which is the same stack with a layer of HfO₂, less this stack's.", "check_against_measurements": "This method missed its check: for six elements, differences between mean shifts were 0.32 V off, where 0.25 was allowed and predicting no change gives 0.44. That supports a large change's direction, and not its size. The other quantities are unchecked. No measured shift was compared for In. No measured shift was compared for Na.", "limits": "There is no silicon channel, gate metal or fixed charge, and the layer was put at the interface by hand. The potentials have no explicit long-range electrostatics. PET-MAD's energies favour large dipoles more than r²SCAN's do, so it probably exaggerates differences between layers. The slab's free faces can set its gap. The melt's height is fixed by an assumed volume for each oxide, which the added thickness mostly repeats.", "note": "This is one small glass. Its step scatters from glass to glass by 0.6 to 1.2 V, depending on the layer, so only the mean of many is a prediction. A state's shares are as the DFT code divides it among the atoms, and another division would give other shares.", "zero_of_the_shifts": "The blank only adds HfO₂ to HfO₂, which should shift nothing, yet its vacuum step lies 0.26 ± 0.05 V from that of the stack with no layer, for an unknown cause. So the zero of these shifts is unsure by about that much, and those from the blank were mostly more negative than the measured ones.", "threshold_shift_of_all_cells_V": {"mean": -1.382, "standard_error": 0.087, "cells": 126, "mean_from_the_stack_with_no_layer": -1.115}, "r2SCAN": {"vacuum_step_hafnia_less_silica_eV": 1.446, "slab_gap_eV": 2.578, "highest_filled_state_shares": {"O": 0.94, "Si": 0.0, "Hf": 0.05, "In": 0.0, "Na": 0.0}, "lowest_empty_state_shares": {"O": 0.7, "Si": 0.25, "Hf": 0.0, "In": 0.0, "Na": 0.04}, "threshold_shift_V": -2.86, "largest_force_left_eV_per_angstrom": 0.082, "dopants": {"In": {"effective_coordination_number": 4.04, "oxygen_bond_angstrom": 2.087, "share_of_its_oxygens_on_Si": 0.11, "share_of_its_oxygens_on_Hf": 0.89}, "Na": {"effective_coordination_number": 4.54, "oxygen_bond_angstrom": 2.409, "share_of_its_oxygens_on_Si": 0.52, "share_of_its_oxygens_on_Hf": 0.72}}, "Si_O_Si_bridges": 43, "oxygens_on_one_Si": 10, "O_O_bonds": 0}, "structure_from_the_learned_potentials": {"cell_angstrom": [10.5, 10.5, 28.0], "elements": "O O O O O Si Si O Si Si Si O Si Si O O O Si O Si Si O O Si Si Si O O O O O Si O O O O O O O O Si O O O Si O O O O O O O O Si O O O Si Si O Si Si Si O Si O Si O O O O O Hf O O O Hf O Hf O O O O O O O Hf O O O Hf Hf O O O O Hf O O O O O O Hf Hf O Hf O Hf O O Hf O O Hf Hf O O Hf O Hf O Hf O Hf O Hf O O Hf O Hf O O Hf O O O O O O O Hf Hf O In Na Na Na In Na O Na O O Na O O", "tags": "10101100000011110010110100110001001100111010000101011100101101001011011021122222121211221221222121211111111222211122211221121112221212122121121111111111111111", "positions_angstrom": [[9.888, 7.94, 11.001], [6.463, 9.793, 5.127], [8.438, 6.213, 12.181], [7.145, 3.904, 5.508], [4.437, 5.231, 11.659], [9.423, 0.799, 8.903], [5.062, 9.721, 5.965], [4.737, 3.018, 6.051], [2.286, 0.317, 6.045], [1.471, 7.931, 7.314], [6.609, 5.971, 8.4], [3.157, 4.156, 7.781], [2.81, 5.357, 11.867], [8.989, 7.776, 12.399], [1.251, 8.063, 8.947], [4.842, 3.44, 13.616], [5.326, 6.929, 8.026], [5.747, 4.28, 6.243], [2.376, 6.912, 12.135], [3.699, 2.698, 7.241], [0.478, 8.819, 10.21], [4.937, 2.714, 11.024], [3.79, 0.089, 5.409], [5.246, 3.896, 12.162], [8.681, 3.822, 6.076], [6.807, 9.943, 8.394], [10.181, 10.12, 9.667], [4.184, 8.526, 11.302], [4.597, 8.189, 5.856], [6.177, 4.528, 7.794], [0.676, 4.201, 8.42], [3.971, 1.942, 9.979], [8.748, 3.639, 7.696], [8.982, 10.395, 5.188], [9.02, 4.581, 10.185], [6.819, 5.985, 9.987], [1.889, 9.407, 6.756], [8.011, 6.479, 7.68], [9.749, 2.206, 9.645], [7.774, 0.66, 8.977], [2.151, 4.066, 9.108], [4.516, 2.015, 8.46], [6.878, 4.128, 11.839], [9.978, 0.842, 7.404], [9.97, 1.032, 5.788], [5.452, 10.163, 7.504], [8.366, 7.775, 5.365], [2.49, 2.654, 9.884], [2.732, 6.909, 7.062], [1.648, 9.263, 11.232], [0.962, 0.732, 5.181], [1.757, 1.739, 17.784], [3.996, 0.381, 10.359], [2.754, 8.5, 12.153], [9.45, 2.54, 5.429], [2.49, 1.681, 6.918], [5.797, 0.002, 12.204], [7.912, 9.303, 5.706], [5.116, 9.818, 10.946], [6.175, 9.333, 9.767], [9.066, 6.73, 6.42], [7.809, 5.247, 11.072], [4.341, 6.862, 6.716], [4.889, 5.607, 5.811], [2.002, 1.077, 16.247], [9.337, 5.275, 5.738], [9.697, 3.706, 8.997], [6.334, 1.154, 14.586], [0.046, 7.358, 6.75], [2.333, 5.209, 10.242], [9.71, 4.42, 17.056], [7.828, 9.237, 7.34], [9.713, 9.408, 21.333], [4.417, 3.669, 16.679], [3.346, 0.21, 16.595], [0.326, 0.658, 21.053], [7.045, 7.658, 22.424], [5.893, 2.408, 22.863], [4.454, 2.406, 21.343], [3.085, 9.399, 22.806], [9.451, 7.632, 17.023], [0.641, 5.908, 22.869], [2.2, 4.436, 12.985], [5.894, 5.911, 22.863], [6.93, 2.638, 19.104], [1.764, 9.735, 18.727], [7.046, 4.158, 22.429], [3.084, 5.903, 22.817], [1.619, 4.921, 15.93], [0.327, 4.156, 21.056], [9.71, 2.408, 21.336], [2.666, 7.937, 18.843], [3.048, 0.656, 20.858], [5.574, 4.156, 21.047], [3.085, 2.398, 22.822], [7.75, 8.759, 12.539], [9.712, 5.908, 21.332], [9.562, 9.559, 19.266], [0.642, 2.405, 22.873], [6.955, 3.952, 16.994], [4.229, 2.479, 19.218], [4.315, 9.382, 19.189], [4.018, 5.96, 14.744], [7.438, 0.672, 18.904], [3.18, 4.158, 15.052], [1.215, 7.567, 15.759], [5.432, 4.196, 18.581], [5.575, 7.654, 21.038], [4.456, 5.904, 21.342], [3.051, 7.644, 20.857], [8.332, 2.412, 22.801], [8.024, 7.379, 18.639], [6.947, 9.179, 18.862], [4.353, 5.731, 19.222], [1.794, 7.653, 22.442], [1.792, 4.153, 22.449], [8.301, 4.158, 20.844], [1.621, 6.312, 18.553], [10.097, 8.846, 15.55], [8.301, 0.662, 20.844], [7.042, 0.659, 22.426], [9.528, 5.924, 19.151], [0.35, 6.023, 17.117], [8.332, 9.409, 22.794], [3.491, 0.685, 18.607], [8.338, 9.602, 15.138], [5.532, 8.958, 17.319], [3.049, 4.146, 20.865], [0.642, 9.406, 22.87], [4.458, 9.404, 21.335], [5.366, 8.932, 15.211], [1.794, 0.654, 22.444], [9.767, 2.345, 19.242], [0.329, 7.659, 21.048], [8.496, 4.061, 18.569], [5.894, 9.408, 22.856], [8.333, 5.912, 22.796], [5.692, 0.618, 17.648], [8.303, 7.656, 20.841], [2.342, 2.11, 15.079], [3.809, 7.873, 17.212], [5.572, 0.658, 21.041], [10.484, 0.575, 18.376], [6.73, 9.797, 14.072], [0.642, 0.089, 16.186], [3.289, 7.801, 15.206], [3.722, 7.027, 9.7], [4.022, 1.034, 13.815], [7.196, 1.687, 11.358], [6.074, 2.259, 16.23], [2.082, 3.969, 18.857], [9.962, 7.837, 13.694], [0.722, 5.938, 13.942], [2.892, 9.116, 13.601], [7.048, 5.544, 18.911], [6.11, 5.765, 15.749], [6.708, 7.419, 17.11], [8.713, 0.793, 17.453]]}, "structure_after_r2SCAN": {"cell_angstrom": [10.5, 10.5, 28.0], "elements": "O O O O O Si Si O Si Si Si O Si Si O O O Si O Si Si O O Si Si Si O O O O O Si O O O O O O O O Si O O O Si O O O O O O O O Si O O O Si Si O Si Si Si O Si O Si O O O O O Hf O O O Hf O Hf O O O O O O O Hf O O O Hf Hf O O O O Hf O O O O O O Hf Hf O Hf O Hf O O Hf O O Hf Hf O O Hf O Hf O Hf O Hf O Hf O O Hf O Hf O O Hf O O O O O O O Hf Hf O In Na Na Na In Na O Na O O Na O O", "tags": "10101100000011110010110100110001001100111010000101011100101101001011011021122222121211221221222121211111111222211122211221121112221212122121121111111111111111", "positions_angstrom": [[10.006, 7.734, 10.815], [6.463, 9.793, 5.127], [8.482, 6.171, 12.161], [7.145, 3.904, 5.508], [4.481, 5.216, 11.558], [9.413, 0.781, 8.912], [5.062, 9.721, 5.965], [4.737, 3.018, 6.051], [2.286, 0.317, 6.045], [1.471, 7.931, 7.314], [6.609, 5.971, 8.4], [3.157, 4.156, 7.781], [2.858, 5.334, 11.835], [9.195, 7.673, 12.259], [1.325, 8.087, 8.92], [5.068, 3.281, 13.461], [5.326, 6.929, 8.026], [5.747, 4.28, 6.243], [2.432, 6.884, 12.062], [3.699, 2.698, 7.241], [0.513, 8.793, 10.165], [4.968, 2.723, 10.92], [3.79, 0.089, 5.409], [5.302, 3.887, 12.032], [8.681, 3.822, 6.076], [6.807, 9.943, 8.394], [10.16, 10.073, 9.649], [4.175, 8.5, 11.19], [4.597, 8.189, 5.856], [6.177, 4.528, 7.794], [0.676, 4.201, 8.42], [3.967, 1.918, 9.966], [8.748, 3.639, 7.696], [8.982, 10.395, 5.188], [9.061, 4.601, 10.138], [6.848, 6.007, 9.973], [1.889, 9.407, 6.756], [8.011, 6.479, 7.68], [9.788, 2.19, 9.622], [7.773, 0.664, 8.927], [2.149, 4.041, 9.106], [4.516, 2.015, 8.46], [6.93, 4.117, 11.743], [9.978, 0.842, 7.404], [9.97, 1.032, 5.788], [5.452, 10.163, 7.504], [8.366, 7.775, 5.365], [2.476, 2.613, 9.85], [2.732, 6.909, 7.062], [1.629, 9.257, 11.231], [0.962, 0.732, 5.181], [2.238, 1.641, 17.45], [4.024, 0.361, 10.336], [2.777, 8.474, 12.086], [9.45, 2.54, 5.429], [2.49, 1.681, 6.918], [5.863, -0.111, 12.153], [7.912, 9.303, 5.706], [5.139, 9.781, 10.895], [6.187, 9.273, 9.721], [9.066, 6.73, 6.42], [7.854, 5.244, 11.024], [4.341, 6.862, 6.716], [4.889, 5.607, 5.811], [2.396, 0.964, 15.926], [9.337, 5.275, 5.738], [9.713, 3.684, 8.987], [6.896, 1.126, 14.254], [0.046, 7.358, 6.75], [2.348, 5.187, 10.214], [10.0, 4.445, 16.546], [7.828, 9.237, 7.34], [10.26, 9.296, 20.95], [4.817, 3.503, 16.38], [3.789, 0.152, 16.179], [0.872, 0.546, 20.671], [7.591, 7.545, 22.041], [6.44, 2.296, 22.48], [5.0, 2.294, 20.961], [3.632, 9.287, 22.423], [9.823, 7.549, 16.772], [1.187, 5.796, 22.486], [2.288, 4.344, 12.902], [6.44, 5.799, 22.48], [7.445, 2.493, 18.702], [2.253, 9.669, 18.373], [7.592, 4.046, 22.046], [3.63, 5.79, 22.434], [2.082, 4.754, 15.944], [0.873, 4.044, 20.674], [10.257, 2.296, 20.953], [3.112, 7.862, 18.529], [3.594, 0.544, 20.475], [6.12, 4.044, 20.664], [3.631, 2.286, 22.439], [8.055, 8.78, 12.285], [10.258, 5.796, 20.949], [10.064, 9.464, 18.892], [1.188, 2.293, 22.49], [7.358, 3.864, 16.623], [4.756, 2.347, 18.843], [4.804, 9.268, 18.803], [4.322, 5.795, 14.391], [7.908, 0.513, 18.562], [3.499, 3.997, 14.896], [1.511, 7.358, 15.49], [5.913, 4.087, 18.254], [6.121, 7.542, 20.655], [5.003, 5.792, 20.96], [3.597, 7.532, 20.475], [8.879, 2.3, 22.418], [8.42, 7.217, 18.313], [7.418, 9.03, 18.493], [4.862, 5.628, 18.829], [2.34, 7.541, 22.06], [2.338, 4.041, 22.066], [8.848, 4.046, 20.461], [2.071, 6.256, 18.323], [10.46, 8.728, 15.315], [8.847, 0.55, 20.461], [7.588, 0.546, 22.044], [10.023, 5.772, 18.764], [0.73, 5.952, 16.944], [8.879, 9.296, 22.411], [3.984, 0.587, 18.236], [8.661, 9.408, 14.958], [5.959, 8.783, 16.991], [3.595, 4.034, 20.482], [1.189, 9.294, 22.487], [5.004, 9.292, 20.952], [5.706, 8.834, 14.894], [2.34, 0.542, 22.062], [10.312, 2.306, 18.85], [0.876, 7.546, 20.666], [8.974, 3.911, 18.166], [6.44, 9.296, 22.474], [8.88, 5.8, 22.413], [6.15, 0.463, 17.269], [8.85, 7.544, 20.459], [2.632, 2.015, 14.748], [4.2, 7.748, 16.865], [6.118, 0.546, 20.659], [10.971, 0.5, 18.068], [7.1, 9.697, 13.86], [1.057, -0.04, 15.889], [3.555, 7.584, 14.938], [3.798, 6.915, 9.725], [4.329, 0.686, 13.836], [7.18, 1.818, 12.16], [6.507, 2.132, 15.966], [2.696, 3.95, 18.425], [10.225, 7.679, 13.492], [0.597, 5.439, 14.002], [3.0, 9.071, 13.53], [7.545, 5.378, 18.596], [6.466, 5.622, 15.367], [7.088, 7.225, 16.782], [9.184, 0.713, 17.126]]}, "run_times": ["melt and quench of 2 cells with the learned potential PET-MAD, 64 runs (158 atoms): 2,750 to 7,012 s each on 4 vCPUs (AMD EPYC, Intel Xeon).", "r²SCAN relaxation, 126 runs (158 atoms): 117 to 786 s each on 16 vCPUs (AMD EPYC, Intel Xeon).", "HSE06 single point, 4 runs (158 atoms): 365 to 646 s each on 16 vCPUs (AMD EPYC)."]}